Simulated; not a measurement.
{"formula": "CuCrZrS4", "space_group": "Cm", "property": "magnetic ordering temperature, exchange couplings and magnons", "method": {"name": "r²SCAN fit to collinear orders' energies, with a classical Monte Carlo", "program": "The DFT code and UppASD 6.0.2", "known_error": "On insulators in our tests, it came within a quarter of the measured ordering temperature for 8 of 17, and was mostly too high."}, "notes": ["The couplings are from the energies of collinear orders, with the relaxed crystal held. 16 runs were made, in cells of up to 28 atoms. The k-meshes have 36 to 81 points.", "The Curie–Weiss temperature is much rougher than an ordering temperature, and can have the wrong sign where couplings compete.", "A coupling's neighbours are the number of such pairs that an atom of its first site has, on average.", "With the same couplings, quantum spins S would have mean-field and Curie–Weiss temperatures (S + 1)/S times as large as these classical ones.", "For Cr, Mn, Fe and Ni, r²SCAN's couplings are about 1.2 to 2.2 times too strong (judging by Alaei et al., arXiv:2504.15764). Classical spins order too low, which partly hides that in the temperature.", "The remaining notes are on the crystal's structure and ground state.", "r²SCAN can choose the wrong magnetic order, or give one to a crystal that really has none."], "caution": "Some of these results are doubtful; see the notes after them.", "values": {"neel_temperature_K": 34, "mean_field_temperature_K": 99, "curie_weiss_temperature_K": 55, "model_keeps_the_order": true, "magnon_bandwidth_meV": 34, "fastest_magnon_speed_km_per_s": 3.8, "mean_spins_with_what_they_induce_μB": {"Cr": 3.0}, "chief_couplings": [{"pair": "Cr–Cr", "distance_Å": 3.6, "neighbours": 2, "spins": "parallel", "J_meV": 11.2}, {"pair": "Cr–Cr", "distance_Å": 6.19, "neighbours": 2, "spins": "opposed", "J_meV": 0.6}, {"pair": "Cr–Cr", "distance_Å": 7.16, "neighbours": 4, "spins": "opposed", "J_meV": -1.7}, {"pair": "Cr–Cr", "distance_Å": 7.2, "neighbours": 2, "spins": "parallel", "J_meV": -1.3}]}, "structure": {"cell": {"a": 12.549, "b": 3.599, "c": 6.189, "beta": 98.67}, "sites": [["Cu", "2a", 0, 0, 0], ["Cr", "2a", 0.2179, 0, 0.0656], ["Zr", "2a", 0.712, 0, 0.5578], ["S", "2a", 0.0973, 0, 0.7097], ["S", "2a", 0.3265, 0, 0.4224], ["S", "2a", 0.5959, 0, 0.1819], ["S", "2a", 0.8229, 0, 0.9479]], "relaxed_in": "r²SCAN", "starting_structure": "a calculated one from the Alexandria database"}, "ground_state": {"method": "r²SCAN", "program": "dft", "energy_above_hull_meV_per_atom": 52, "magnetic_order": "antiferromagnetic"}, "notes_on_the_results": {"notes": ["They are fitted to E = −Σ J e·e over pairs of unit vectors, so a positive J favours parallel spins. There are 5 couplings, out to 7.2 Å, which take in those of longer bonds. Of the couplings, 1 is too small to tell from none, and taken as none. The fit misses the energies by 0.20 meV per spin, where those energies span 29 meV per spin.", "All of one atom's couplings add up to: Cr +25.6 meV. In such a sum each counts as positive where it favours this order. In the model, parallel spins lie 5.6 meV per spin above this order, with the structure held.", "In the model this order is stable against every small turn, so no spiral, canting or other order lies lower.", "In one direction its order has next to no stiffness, since its layers or chains are hardly coupled or since couplings cancel, and a lone layer or chain of such spins never quite orders. So the Monte Carlo's figure is only an estimate: the temperature at which the order spreads across the finite sample that was simulated, or across one of its layers. Whether and where the real crystal orders would depend on its anisotropy and on quantum fluctuations, which are left out.", "The magnons are from linear spin-wave theory without anisotropy. The long waves' speed in the slowest direction couldn't be settled.", "The remaining notes are on the crystal's structure and ground state.", "The crystal lies 52 meV per atom above another structure of this formula, one from the Materials Project in space group Imma.", "Without a U, the gap in r²SCAN of a compound with moments on an open d shell can be several times too narrow."]}, "run_times": {"this_property": ["r²SCAN single point, 14 runs (spin-polarised): from 10 s (14 atoms, 72 k-points) to 40 s (28 atoms, 40 k-points) on 16 vCPUs (AMD EPYC), summing to 5.0 min.", "r²SCAN single point, 2 runs (14 atoms, 70 k-points, spin-polarised): 33 to 42 s each on 4 vCPUs (AMD EPYC).", "UppASD, classical Heisenberg Monte Carlo temperature scan with the model's ground state and spin waves (2 spins and 10 couplings per cell, supercells of some thousands of spins): 29 s on 16 vCPUs (AMD EPYC).", "Together these used 92 vCPU-minutes."]}}